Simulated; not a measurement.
{"formula": "TlCuZrSeS2", "space_group": "Cmcm", "property": "refractive index and optical absorption", "method": {"name": "r²SCAN by independent particles, moved to HSE06's gap, without excitons, local fields, phonons or spin–orbit coupling", "program": "dft", "known_error": "In our tests on 54 crystals with direct gaps over 1.2 eV, it missed the refractive index measured below the gap by 3% on average, while Abbe numbers were about a quarter too high, and absorption near the edge was often only half the measured."}, "notes": ["If p, d or f levels of Tl form a band edge, spin–orbit coupling mixes them, which can brighten a weak or forbidden transition, though not one that parity forbids, and can shrink the spread between polarisations.", "The onsets share the error of HSE06's gap. In our tests on nine compounds of Cu with an early transition metal, HSE06 was usually too wide, by 0.3 eV on average, and in two such oxides of Ag it was within 0.25.", "The remaining notes are on the crystal's structure and ground state.", "r²SCAN puts Cu's and Ag's filled d levels too high, so such a compound's gap is typically 0.6 to 1.1 eV too narrow, and can close."], "caution": "Some of these results are doubtful; see the notes after them.", "values": {"refractive_index_at_long_wavelengths": 3.0, "electronic_permittivity": 9.03, "refractive_index_at_589_nm": 3.53, "refractive_index_at_589_nm_by_polarisation": {"along a": 3.35, "along b": 3.09, "along c": 4.07}, "birefringence_at_long_wavelengths": 0.322, "birefringence_at_589_nm": 0.981, "abbe_number": null, "onset_of_direct_absorption_at_1_per_μm_eV": 1.4, "onset_above_band_gap_eV": 0.19, "onset_of_direct_absorption_at_10_per_μm_eV": 2.5, "direct_absorption_at_589_nm_per_μm": 6.7, "efficiency_of_an_ideal_solar_cell_0.5_μm_thick_by_direct_absorption_percent": 26.8}, "structure": {"cell": {"a": 3.766, "b": 14.552, "c": 10.05}, "sites": [["Tl", "4c", 0, 0.2427, 0.25], ["Cu", "4c", 0, 0.5355, 0.25], ["Zr", "4a", 0, 0, 0], ["Se", "4c", 0, 0.9279, 0.25], ["S", "8f", 0, 0.3836, 0.5566]], "relaxed_in": "r²SCAN", "starting_structure": "a calculated one from the Open Quantum Materials Database"}, "ground_state": {"method": "r²SCAN", "program": "dft", "energy_above_hull_meV_per_atom": 15, "magnetic_order": "none"}, "notes_on_the_results": {"notes": ["Every transition is moved up by 0.57 eV, which makes the least direct gap 1.26 eV, as in HSE06. The band gap in HSE06 is 1.22 eV, and without phonons nothing is absorbed between the two.", "The transition across r²SCAN's least direct gap, at Γ, is forbidden or nearly so: its Kane energy 2|p|²/m is under 0.01 eV. The first transition at that point whose mean Kane energy is 1 eV or more lies 1.29 eV higher.", "Some polarisation reaches 1 per μm at 1.36 eV, and at 1.83 eV all of them do, a spread of 0.46 eV. By axis, it is first reached at 1.36 eV along a, 1.83 eV along b and 1.80 eV along c.", "Up to 8 eV, the mean ε₂, smoothed by 0.1 eV, has peaks of 13 at 3.1 eV and 9.6 at 5.2 eV.", "Light of 589 nm lies above the direct gap, so the index there is the real part of a complex one, which we haven't tested and which can change fast with the wavelength. The mean index rises by 0.6171 from 656 to 486 nm, for an Abbe number of 4.1, which doesn't count, since the crystal absorbs at or near those wavelengths.", "Sunlight (AM1.5G) offers 39.2 mA/cm² above the band gap of 1.22 eV, of which a film 500 nm thick on a mirror, with no reflection at its front, absorbs 31.8. With only the radiative loss of a perfect absorber with that gap, a film's efficiency would be 26.8%."]}, "run_times": {"this_property": ["HSE06 single point with band energies (12 atoms, 81 k-points, bands at 6 k-points): 31 s on 16 vCPUs (Intel Xeon).", "r²SCAN single point with independent-particle optics (12 atoms, 120 k-points, 60-point k-mesh for the optics, 134 bands, k·p interpolation between the k-points): 2.1 min on 4 vCPUs (Intel Xeon).", "r²SCAN single point with independent-particle optics (12 atoms, 120 k-points, 1 k-point for the optics, 28 empty bands): 49 s on 4 vCPUs (Intel Xeon).", "Together these used 20 vCPU-minutes."]}}